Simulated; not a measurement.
{"formula": "La2RuRh3Sb4", "space_group": "P-4m2", "property": "plasma frequency and Fermi velocity", "method": {"name": "r²SCAN", "program": "The DFT code and BoltzTraP2 26.3.1", "known_error": "In our tests on 28 metals, its plasma frequencies missed the measured ones by 13% in the median and were mostly too high, most of all in the magnets Fe and FeSn, at 1.7 and 2.6 times the measured."}, "notes": ["BoltzTraP2 interpolated the bands from 605 irreducible k-points. The sums over the Fermi surface are at 300 K, without spin–orbit coupling. The plasma frequency is Drude's, unscreened. All electrons are taken to have one mean free path λ, which isn't calculated. Correlations that make electrons heavier are left out."], "values": {"plasma_frequency_eV": 3.31, "rms_fermi_velocity_1e5_m_per_s": 3.81, "resistivity_times_mean_free_path_1e-16_ohm_m2": 18.8, "lowest_plasma_frequency_eV": 2.07, "highest_plasma_frequency_eV": 3.78, "resistivity_times_mean_free_path_along_best_axis_1e-16_ohm_m2": 14.8, "resistivity_times_mean_free_path_along_worst_axis_1e-16_ohm_m2": 41.2}, "structure": {"cell": {"a": 4.527, "c": 10.574}, "sites": [["La", "2g", 0, 0.5, 0.2491], ["Ru", "1a", 0, 0, 0], ["Rh", "1b", 0.5, 0.5, 0], ["Rh", "2g", 0, 0.5, 0.623], ["Sb", "1c", 0.5, 0.5, 0.5], ["Sb", "1d", 0, 0, 0.5], ["Sb", "2g", 0, 0.5, 0.8689]], "relaxed_in": "r²SCAN", "starting_structure": "a calculated one from the Alexandria database"}, "ground_state": {"method": "r²SCAN", "program": "dft", "energy_above_hull_meV_per_atom": 18, "magnetic_order": "none"}, "notes_on_the_results": {"notes": ["The plasma frequency is 3.78 eV in the ab plane and 2.07 along c, with a root mean square of 3.31. On their own k-mesh, these sums have 0.63 states per eV and atom at the Fermi level.", "The resistivity times λ is 14.8 × 10⁻¹⁶ Ω m² in the ab plane and 41.2 along c, with a harmonic mean of 18.8."]}, "run_times": {"this_property": ["r²SCAN single point with band energies (10 atoms, 196 k-points, bands at 42 k-points): 31 s on 4 vCPUs (AMD EPYC).", "r²SCAN single point with band energies, 6 runs (10 atoms, 196 k-points): from 13 s (bands at 105 k-points) to 38 s (bands at 320 k-points) on 16 vCPUs (AMD EPYC), summing to 3.0 min.", "BoltzTraP2, band interpolation and Boltzmann transport, 4 runs (10 atoms, 6 bands): from 2 s (42 irreducible k-points) to 4 s (605 irreducible k-points) on 4 vCPUs (AMD EPYC), summing to 12 s.", "Together these used 51 vCPU-minutes."]}}